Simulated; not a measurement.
{"formula": "PtS2", "space_group": "R-3m", "property": "Raman spectrum", "method": {"name": "harmonic modes at Γ, from force constants by displacements in r²SCAN+rVV10, and Born charges and Raman tensors by perturbation theory in r²SCAN, with Placzek's formula for a powder's areas at 532 nm and 300 K, off resonance", "program": "The DFT code, with our own scripts for the modes, their symmetries and their areas", "known_error": "In our tests on 40 insulators, half of 110 measured Raman lines were met within 1.4%, and nine in ten within 7%; the line of largest area was the one that is measured strongest in 8 of 10 crystals (whose spectra we took from memory), and no efficiency was set against a measured one."}, "notes": ["Strongest means of largest area. Widths aren't calculated, and a narrow line may stand taller.", "Only a few kinds of bond are examined in naming a mode's motion, so it may also stretch others.", "The values leave out spin–orbit coupling."], "caution": "Some of these results are doubtful; see the notes after them.", "structure": {"cell": {"a": 3.54, "c": 31.952}, "sites": [["Pt", "6c", 0, 0, 0.0805], ["S", "6c", 0, 0, 0.214], ["S", "6c", 0, 0, 0.3754]], "relaxed_in": "r²SCAN+rVV10", "starting_structure": "a calculated one from the Open Quantum Materials Database"}, "values": {"lines_allowed_by_symmetry": 6, "strongest_line_cm-1": 300, "strongest_line_percent_of_area": 52, "strongest_line_efficiency_1e-9_per_cm_per_sr": 29000, "total_efficiency_1e-9_per_cm_per_sr": 57000, "lines": [{"frequency_cm-1": 29, "symmetry": "Eg", "area_percent_of_strongest": null, "kinetic_energy_and_motion": "Pt 77%, S 23%"}, {"frequency_cm-1": 40, "symmetry": "A1g", "area_percent_of_strongest": null, "kinetic_energy_and_motion": "Pt 78%, S 22%"}, {"frequency_cm-1": 300, "symmetry": "Eg", "area_percent_of_strongest": 100, "kinetic_energy_and_motion": "S 98%; stretches Pt–S"}, {"frequency_cm-1": 330, "symmetry": "Eg", "area_percent_of_strongest": 20, "kinetic_energy_and_motion": "S 79%, Pt 21%; stretches Pt–S"}, {"frequency_cm-1": 337, "symmetry": "A1g", "area_percent_of_strongest": 14, "kinetic_energy_and_motion": "S 83%, Pt 17%"}, {"frequency_cm-1": 348, "symmetry": "A1g", "area_percent_of_strongest": 60, "kinetic_energy_and_motion": "S 96%"}], "optical_modes_by_where_symmetry_allows_them": {"Raman": "3A1g + 3Eg", "infrared": "2A2u + 2Eu"}, "mean_electronic_permittivity": 12.85}, "ground_state": {"method": "r²SCAN+rVV10", "program": "dft", "energy_above_hull_meV_per_atom": 0, "magnetic_order": "none"}, "notes_on_the_results": {"notes": ["Its lines under 50 cm⁻¹ aren't counted among the strongest, in the shares or in the efficiencies. They lie close to the laser's own line, and their areas go nearly as the inverse square of an unsure frequency. As calculated, and in percent of the strongest line above 50 cm⁻¹, those areas are 36 at 29 and 40 at 40 cm⁻¹.", "For the three strongest lines above 50 cm⁻¹, the sites with at least 15% of the kinetic energy are: S1 (73%) and S2 (25%) in the Eg line at 300 cm⁻¹; S2 (83%) in the A1g line at 348 cm⁻¹; S2 (64%), Pt (21%) and S1 (15%) in the Eg line at 330 cm⁻¹. An element's sites are numbered in the structure's order.", "With a least direct gap of only 1.20 eV in r²SCAN+rVV10, the Raman strengths are rough, and in our test a gap of 1.2 eV gave ZnO the wrong strongest line. They grow fast as a gap narrows, so any error in the gap shows in them, and a laser of 2.33 eV that is near the real gap, or above it, gives other strengths, by resonance.", "A separate calculation of its harmonic spectrum, by frozen waves, found no imaginary mode at its own wavevectors.", "The remaining notes are on the crystal's structure and ground state.", "At its size, the gap in r²SCAN+rVV10 is typically 20 to 40% too narrow, by our tests, and can be under half the real one."]}, "run_times": {"this_property": ["r²SCAN+rVV10 finite-difference Γ-point phonons with their ground state (6 atoms, 196 k-points): 18 s on 16 vCPUs (Intel Xeon).", "r²SCAN DFPT permittivity and Born charges with their ground state (6 atoms, 196 k-points, further k-points of its own for the field's response): 18 s on 16 vCPUs (AMD EPYC).", "r²SCAN DFPT Raman tensors and χ⁽²⁾ with their ground state (6 atoms, 100 k-points, 675-point k-mesh for the density and further k-points of its own for the field's response): 2.5 min on 16 vCPUs (Intel Xeon).", "Together these used 49 vCPU-minutes."]}}